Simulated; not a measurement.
{"formula": "K2Cu2ZrTe4", "space_group": "C222", "property": "orbital make-up of the electronic states", "method": {"name": "r²SCAN+rVV10, with Löwdin's projections of the states", "program": "our DFT code", "known_error": "In our tests on 61 crystals, our DFT code and VASP agreed within 0.05 eV on a centre and 1 point on a share nine times in ten, but another choice of orbitals often changes a share by 10 to 60% of itself, and typically moves a centre by 0.1 eV, or by 0.3 for an early metal's d and 0.7 for a metal's p."}, "notes": ["Our DFT code projects the states on free atoms' orbitals, made orthogonal by Löwdin's method, and our own script averages over energy, so counts and shares are approximate.", "A shell's centre is the mean energy of the middle 80% of its filled states, over all its element's atoms, and its marks are the means around their 10% and 90% points. Its count includes its share of the bonds, so a formally empty shell has one too.", "Energies are from the valence-band top, and states are counted down to −12 eV, or −17 for K 3p, Zr 4d, Te 5s and Te 5p. A shell may have gaps between its marks, so its centre is a mean and needn't be a level. Weight in a distant band can pull a mark far out, and the centre too.", "The shares of the highest filled and the lowest empty state are means over any states that are degenerate with them. Those within 0.3 eV can differ, since a flatter band nearby can outweigh that state.", "The rest of the states lies in shells that aren't named, such as most elements' outer s, or in no orbital, as between the atoms. Most metals' empty p shells aren't projected on, so their neighbours' counts and shares take in part of that weight.", "These states are calculated without spin–orbit coupling, which would split Te 5p.", "The remaining notes are on the crystal's structure and ground state.", "r²SCAN+rVV10 puts Cu's and Ag's filled d levels too high, so such a compound's gap is typically 0.6 to 1.1 eV too narrow, and can close."], "caution": "The crystal's structure or ground state is in some doubt; see the notes after the results.", "structure": {"cell": {"a": 6.124, "b": 14.365, "c": 6.12}, "sites": [["K", "4k", 0.25, 0.25, 0.2444], ["Cu", "2a", 0, 0, 0], ["Cu", "2c", 0.5, 0, 0.5], ["Zr", "2b", 0, 0.5, 0], ["Te", "8l", 0.2391, 0.1062, 0.7389]], "relaxed_in": "r²SCAN+rVV10", "starting_structure": "a calculated one, made by putting other elements into a structure from the Materials Project or the Crystallography Open Database and relaxing it with the learned potential PET-OMat"}, "values": {"filled_shells": {"K 3p": {"electrons_per_atom": 6.0, "centre_eV": -14.58, "lower_mark_eV": -14.6, "upper_mark_eV": -14.5}, "Cu 3d": {"electrons_per_atom": 9.8, "centre_eV": -2.28, "lower_mark_eV": -3.3, "upper_mark_eV": -1.1}, "Zr 4d": {"electrons_per_atom": 3.1, "centre_eV": -2.39, "lower_mark_eV": null, "upper_mark_eV": -0.9}, "Te 5s": {"electrons_per_atom": 1.8, "centre_eV": -11.0, "lower_mark_eV": -11.5, "upper_mark_eV": -8.8}, "Te 5p": {"electrons_per_atom": 4.7, "centre_eV": -2.55, "lower_mark_eV": -4.2, "upper_mark_eV": -0.7}}, "shares_within_0.3_eV_of_the_valence_band_top_percent": {"Te 5p": 73, "Cu 3d": 20, "Zr 4d": 4, "the rest": 3}, "shares_within_0.3_eV_of_the_conduction_band_bottom_percent": {"Zr 4d": 56, "Te 5p": 17, "Cu 3d": 3, "Te 5s": 2, "the rest": 23}, "shares_of_the_highest_filled_state_percent": {"Te 5p": 83, "Cu 3d": 15, "the rest": 2}, "shares_of_the_lowest_empty_state_percent": {"Zr 4d": 53, "Te 5p": 13, "Cu 3d": 1, "the rest": 32}}, "ground_state": {"method": "r²SCAN+rVV10", "program": "our DFT code", "energy_above_hull_meV_per_atom": 14, "magnetic_order": "none"}, "notes_on_the_results": {"notes": ["Part of Zr 4d lies far down, among the s bands, which pull its lower mark down to −6.8 eV, so that isn't given as a value.", "The highest energy at which K 3p holds most of the states is −14.51 eV, and the next band begins 2.65 eV above that.", "The remaining notes are on the crystal's structure and ground state.", "The crystal lies 14 meV per atom above another structure of this formula, one from Alexandria in space group C2/m."]}, "run_times": {"this_property": ["Our DFT code, r²SCAN+rVV10 single point with density of states (9 atoms, 100 k-points, 900-point k-mesh for the density of states): 36 s on 16 vCPUs (AMD EPYC)."]}}